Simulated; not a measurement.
{"formula": "C10H16N6O6", "space_group": "P2_1/c", "property": "effective masses", "method": {"name": "r²SCAN+rVV10 without spin–orbit coupling or phonons, as the bare bands' conductivity masses, averaged over each edge's carriers at 300 K", "program": "The DFT code and BoltzTraP2 26.3.1"}, "notes": ["A carrier's mass is the harmonic mean over directions.", "The distance to the next band is the least at one k-point, among the states within 0.1 eV of the edge.", "A density-of-states mass gives the effective density of states at 300 K, and can lie under the conductivity mass where a band isn't parabolic.", "Values are capped at 50 mₑ. A heavier mass is only rough, and the interpolation's noise can make it far too light.", "Coordinates of k are in the reciprocal axes of the conventional cell.", "The remaining notes are on the crystal's structure and ground state.", "In a crystal of molecules, the gap in r²SCAN+rVV10 was typically 35 to 45% narrower than by G₀W₀ in our tests."], "caution": "Some of these results are doubtful; see the notes after them.", "values": {"electron_mass_mₑ": 15, "electron_masses_by_direction_mₑ": {"at 11° from [101]": 12, "at 8° from [10−1]": 15, "along b": 18}, "electron_density_of_states_mass_mₑ": 14, "effective_density_of_conduction_states_at_300_K_per_cm3": 1.4e+21, "conduction_bottom_at": "near k = (0.28, 0, 0.19)", "distance_to_the_next_conduction_band_eV": 0.0, "hole_mass_mₑ": "over 50", "hole_masses_by_direction_mₑ": {"along [101]": 43, "at 17° from [10−1]": "over 50", "along b": "over 50"}, "hole_density_of_states_mass_mₑ": 31, "effective_density_of_valence_states_at_300_K_per_cm3": 4.3e+21, "valence_top_at": "zone-boundary point k = (0.5, 0, 0)", "distance_to_the_next_valence_band_eV": 0.0}, "structure": {"cell": {"a": 7.36, "b": 10.013, "c": 9.85, "beta": 115.36}, "sites": [["C", "4e", 0.0334, 0.0778, 0.1872], ["C", "4e", 0.0798, 0.0462, 0.0546], ["C", "4e", 0.249, 0.215, 0.772], ["C", "4e", 0.3097, 0.1236, 0.4385], ["C", "4e", 0.4073, 0.1774, 0.9015], ["H", "4e", 0.0253, -0.0132, 0.2451], ["H", "4e", 0.0826, 0.1391, -0.0027], ["H", "4e", 0.1082, 0.6321, 0.3501], ["H", "4e", 0.1718, 0.1653, 0.6658], ["H", "4e", 0.2279, -0.0006, 0.096], ["H", "4e", 0.2956, 0.0314, 0.4904], ["H", "4e", 0.4965, 0.088, 0.9278], ["H", "4e", 0.4445, 0.7215, 0.8874], ["O", "4e", 0.1464, 0.648, 0.0178], ["O", "4e", 0.2488, 0.7283, 0.7179], ["O", "4e", 0.3894, 0.5791, 0.2252], ["N", "4e", 0.1907, 0.1607, 0.2981], ["N", "4e", 0.2616, 0.6653, 0.153], ["N", "4e", 0.4418, 0.2211, 0.5028]], "relaxed_in": "r²SCAN+rVV10", "starting_structure": "a measured one from the Crystallography Open Database"}, "ground_state": {"method": "r²SCAN+rVV10", "program": "dft", "energy_above_hull_meV_per_atom": 380, "magnetic_order": "none"}, "notes_on_the_results": {"notes": ["The valence band comes within 0.02 eV of its top at a point near k = (0.28, 0, 0.19) too.", "Holes, whose edge lies at the zone-boundary point k = (0.5, 0, 0): 43.4 mₑ along [101], 220 at 17° from [10−1] and 250 along b, with a harmonic mean of 95. Their band comes within 0.02 eV of that edge at a point near k = (0.28, 0, 0.19), where the gap counts as direct. Their density-of-states mass, with all bands and valleys, is 30.7 mₑ. At the edge's own wavevector, the next band lies 0.02 eV lower. Among the states within 0.1 eV of the edge, that vertical distance falls to zero.", "HSE06 puts the conduction bottom near k = (0.21, 0.03, 0.26), so the electrons' masses may differ from these.", "The remaining notes are on the crystal's structure and ground state.", "Its volume ends 8% smaller than in the measured structure from which it began. The calculation leaves out thermal and zero-point expansion."], "on_the_method": {"known_error": "We have no test on crystals of molecules or on bands as narrow as its electrons' and holes', whose masses depend strongly on the functional, and whose real carriers often hop as small polarons."}}, "run_times": {"this_property": ["r²SCAN+rVV10 single point with band energies, 6 runs (76 atoms, 20 k-points): from 7 s (bands at 2 k-points) to 4.2 min (bands at 320 k-points) on 16 vCPUs, summing to 8.7 min.", "BoltzTraP2, band interpolation and Boltzmann transport (76 atoms, 10 bands, 271 irreducible k-points): 4 s on 4 vCPUs (AMD EPYC).", "Together these used 2.3 vCPU-hours."]}}